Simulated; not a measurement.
{"formula": "CuCrVS4", "space_group": "Imma", "property": "plasma frequency and Fermi velocity", "method": {"name": "r²SCAN", "program": "The DFT code and BoltzTraP2 26.3.1", "known_error": "In our tests on 28 metals, its plasma frequencies missed the measured ones by 13% in the median and were mostly too high, most of all in the magnets Fe and FeSn, at 1.7 and 2.6 times the measured."}, "notes": ["BoltzTraP2 interpolated the bands from 1000 irreducible k-points. The sums over the Fermi surface are at 300 K, without spin–orbit coupling. The plasma frequency is Drude's, unscreened. All electrons are taken to have one mean free path λ, which isn't calculated. Correlations that make electrons heavier are left out.", "These are the figures of the magnetic order that is given, and can change much with that order.", "The remaining notes are on the crystal's structure and ground state.", "Without a U, r²SCAN can turn an insulating sulfide or selenide with moments into a metal, as r²SCAN did GaV₄S₈ in our tests, though most such metals had no gap in HSE06 either.", "r²SCAN can give a metal moments that are too large, or that the real one lacks, and can choose the wrong order."], "values": {"plasma_frequency_eV": 1.64, "rms_fermi_velocity_1e5_m_per_s": 2.32, "resistivity_times_mean_free_path_1e-16_ohm_m2": 45.1, "lowest_plasma_frequency_eV": 1.32, "highest_plasma_frequency_eV": 1.87, "resistivity_times_mean_free_path_along_best_axis_1e-16_ohm_m2": 34.9, "resistivity_times_mean_free_path_along_worst_axis_1e-16_ohm_m2": 64.0, "spin_polarisation_of_current_percent": 70}, "structure": {"cell": {"a": 6.824, "b": 7.038, "c": 9.947}, "sites": [["Cu", "4e", 0, 0.25, 0.6269], ["Cr", "4a", 0, 0, 0], ["V", "4c", 0.25, 0.25, 0.25], ["S", "8h", 0, 0.0108, 0.242], ["S", "8i", 0.2375, 0.25, 0.0089]], "relaxed_in": "r²SCAN", "starting_structure": "a calculated one from the Materials Project"}, "ground_state": {"method": "r²SCAN", "program": "dft", "energy_above_hull_meV_per_atom": 4, "magnetic_order": "ferromagnetic"}, "notes_on_the_results": {"notes": ["The plasma frequency is 1.87 eV along c, 1.69 along a and 1.32 along b, with a root mean square of 1.64.", "The resistivity times λ is 34.9 × 10⁻¹⁶ Ω m² along c, 45.0 along a and 64.0 along b, with a harmonic mean of 45.1.", "The mean plasma frequency is 1.51 eV for the majority spin and 0.64 eV for the minority spin, which add in squares. In these sums the two spins have 0.30 and 0.03 states per eV and atom, with root-mean-square velocities of 2.25 and 2.86 × 10⁵ m/s. With one relaxation time, the current's spin polarisation is 70%, in favour of the majority spin."]}, "run_times": {"this_property": ["r²SCAN single point with band energies, 9 runs (14 atoms, 384 k-points, spin-polarised): from 26 s (bands at 58 k-points) to 65 s (bands at 369 k-points) on 16 vCPUs (AMD EPYC), summing to 7.3 min.", "BoltzTraP2, band interpolation and Boltzmann transport, 4 runs (14 atoms, 11 bands): from 3 s (58 irreducible k-points) to 8 s (1,000 irreducible k-points) on 4 vCPUs (AMD EPYC), summing to 18 s.", "Together these used 2.0 vCPU-hours."]}}